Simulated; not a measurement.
{"formula": "Ac2N2Te", "space_group": "C2/c", "property": "spin–orbit splittings at the band edges", "method": {"name": "r²SCAN with spin–orbit coupling", "program": "dft", "known_error": "In our tests on 11 semiconductors with no atom heavier than tellurium, r²SCAN's split-off energies were typically 5% under the measured ones (in Carrier and Wei, arXiv:cond-mat/0403409), while its gaps are usually too narrow, and its spin splittings have had only one test against measurement (Sakano et al., arXiv:1205.3005)."}, "notes": ["The bands, and so the gap, were made self-consistent with spin–orbit coupling, with no atom moved.", "The crystal has an inversion, which with time reversal keeps every level twofold, so no band's spins are split.", "Coordinates of k are in the reciprocal axes of the conventional cell."], "caution": "The crystal's structure or ground state is in some doubt; see the notes after the results.", "structure": {"cell": {"a": 15.382, "b": 4.5, "c": 7.091, "beta": 100.01}, "sites": [["Ac", "8f", 0.1537, 0.2186, 0.1521], ["N", "8f", 0.2256, 0.369, 0.5294], ["Te", "4e", 0, 0.7216, 0.25]], "relaxed_in": "r²SCAN", "starting_structure": "a calculated one from the Open Quantum Materials Database"}, "values": {"r²SCAN_gap_without_the_coupling_eV": 0.93, "r²SCAN_gap_with_the_coupling_eV": 0.94, "valence_top_at": "near k = (1, 0.43, 0)", "conduction_bottom_at": "zone-boundary point k = (1, 0, 0)", "valence_spin_splitting_meV": 0, "valence_spin_splitting_coefficient_α_eV_Å": 0, "conduction_spin_splitting_meV": 0, "conduction_spin_splitting_coefficient_α_eV_Å": 0}, "ground_state": {"method": "r²SCAN", "program": "dft", "energy_above_hull_meV_per_atom": 42, "magnetic_order": "none"}, "notes_on_the_results": {"notes": ["Without the coupling, neither edge is a threefold level that lies clear of the other bands, so no split-off energy is given.", "The remaining notes are on the crystal's structure and ground state.", "Without spin–orbit coupling, a narrow gap in r²SCAN of a compound of Sb, Te, Hg or Tl can be too wide as well as too narrow."]}, "run_times": {"this_property": ["r²SCAN+SOC single point with band energies (10 atoms, 72 k-points, with a search for the band edges over many further k-points): 7.8 min on 16 vCPUs (Intel Xeon)."]}}